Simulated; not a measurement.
{"formula": "CoS2", "space_group": "Pnnm", "property": "magnetocrystalline anisotropy and orbital moments", "method": {"name": "r²SCAN with spin–orbit coupling, in the projected form, by second variation, summed by tetrahedra, without the spins' canting", "program": "dft", "known_error": "On 20 ferromagnetic metals in our tests, given their measured structures and orders, it had the measured easy direction for 16 and the anisotropy constant within a factor of two for 10, but another order can reverse its sign. r²SCAN has no unique form for spins that can tilt. On 60 random magnets with small cells, in the DFT code but with smearing, older PAW data and coarser k-meshes, the spin–orbit part in its multicollinear form, which we trust less, differed from the projected form's by a median of 21%, and had the other sign for 6."}, "notes": ["The anisotropy is for 0 K, and includes the dipolar energy. We haven't tested the orbital moments against measurements.", "The remaining notes are on the crystal's structure and ground state.", "Without a U, r²SCAN can turn an insulating sulfide or selenide with moments into a metal, as r²SCAN did GaV₄S₈ in our tests, though most such metals had no gap in HSE06 either.", "r²SCAN can give a metal moments that are too large, or that the real one lacks, and can choose the wrong order."], "caution": "Some of these results are doubtful; see the notes after them.", "structure": {"cell": {"a": 4.521, "b": 5.491, "c": 3.478}, "sites": [["Co", "2a", 0, 0, 0], ["S", "4g", 0.1882, 0.3852, 0]], "relaxed_in": "r²SCAN", "starting_structure": "a calculated one from the Alexandria database"}, "values": {"anisotropy_constant_MJ_per_m3": 0.0093, "anisotropy_energy_meV_per_magnetic_atom": 0.0025, "easy_axis": "b", "hard_axis": "c", "direction_is_clear_of_the_k_point_error": false, "spin_magnetisation_T": 0.27, "orbital_moments_μB": {"spins along b": {"Co": 0.038}, "spins along a": {"Co": 0.025}}}, "measured": ["Measured on CoS2 (cubic pyrite, Pa-3): saturation moment per atom 0.3 μB.", "Measured on CoS2 (pyrite, Pa-3): saturation moment per atom 0.3 μB."], "ground_state": {"method": "r²SCAN", "program": "dft", "energy_above_hull_meV_per_atom": 0, "magnetic_order": "ferromagnetic"}, "notes_on_the_results": {"notes": ["Spin–orbit coupling is added to the collinear state by second variation. In r²SCAN the spin moments within atomic spheres are Co 1.06 μB.", "The easiest direction comes out as b. Spins along a cost 0.0025 meV per magnetic atom more, and along c, the hardest, 0.0153. The barrier between the first two is K = 0.0093 MJ/m³, to within about 0.0072 from the k-points and how they are summed. K is too near its error, so which direction is easier isn't settled.", "In meV per magnetic atom, the energy along a less that along b is made of +0.0038 from spin–orbit coupling in second variation with smearing, −0.0015 from removing the smearing and +0.0002 from the dipolar fields between the atoms (without a sample's shape). Half the change in each element's spin–orbit energy is Co −0.0172, S +0.0215. That splits what two elements cause together equally between them, and would add up to the first part if second order were exact.", "Orbital moments are means over a site's atoms, projected on orthogonalised (Löwdin) atomic orbitals, in second variation, and positive where parallel to the atom's spin.", "The anisotropy field 2|K|/M would be 0.087 T and the hardness 0.40, but no field, magnetic hardness or energy product is given as a value, since K's sign isn't settled.", "The elements' parts nearly cancel, so second variation may be far off a self-consistent result.", "The dipolar part is summed over the spin density of the run without spin–orbit coupling. It leaves out each atom's field on itself, taking an atom to be all the points that lie nearest to it.", "In its projected form, r²SCAN sees the spin density only along the direction that is being tested, so a tilt of the spins away from that direction has no exchange field. Symmetry lets the spins cant when they lie along some of these directions. The projected form leaves out the energy of that canting, which can exceed the whole anisotropy, and reverse its sign.", "The finest k-mesh has 4,224 points. The directions' energies are summed on it by tetrahedra, which have no smearing but converge more slowly with the k-mesh. The density, the spin and orbital moments and the elements' shares have a Gaussian smearing of 0.1 eV. The PAW data and the cutoff, of 561 eV, are the defaults of the DFT code."]}, "run_times": {"this_property": ["r²SCAN single point (6 atoms, 528 k-points, spin-polarised): 21 s on 4 vCPUs (Intel Xeon).", "NumPy and SciPy, dipolar sum over the spin density: 3 s on 4 vCPUs (Intel Xeon).", "r²SCAN single point with force-theorem magnetic anisotropy, continued from the converged state (6 atoms, 528 k-points, 4,224-point k-mesh for the non-self-consistent bands, spin-polarised): 2.4 min on 4 vCPUs (Intel Xeon).", "Together these used 11 vCPU-minutes."]}}